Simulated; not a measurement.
{"material": "amorphous Ta₇₇Sc₁₆Hf₇ oxide", "family": "amorphous high-κ oxides", "design": {"base": "Ta", "second": "Sc", "second_percent": 16, "third": "Hf", "third_percent": 7, "fourth": null, "fourth_percent": 0, "nitrogen": 0}, "nominal_atomic_percent": {"Hf": 2.12, "O": 69.74, "Sc": 4.84, "Ta": 23.3}, "method": "One cell of this glass, which learned potentials quenched from the melt and DFT then relaxed. One cell's values scatter about the glass's. Springs kept the hot anions from pairing. So fast a quench leaves more disorder than a real glass has, and the composition may really crystallise or unmix. VASP then calculated the cells in r²SCAN+rVV10 at one k-point, without spin. A cell counts as relaxed if no force is over 0.15 eV/Å. A learned potential proposes how the ions follow a strain or a field, and directions in which it slides are pinned. That can leave one cell's modulus a fifth too high. The moduli are Voigt's averages, an upper bound. Neighbours are counted within 1.32 times the cation's usual distance to its three nearest anions, and their means are over the cations. The mean bond length averages each kind of bond's median. The formation energy is from the elements' crystals and molecules, whose runs had their own cutoff and k-meshes, with no correction. The electrons' responses are plain r²SCAN's. The spectrum is of independent electrons on a finer mesh, with the empty bands raised by HSE06's shift. Tauc's line is fitted where α is 30,000 to 200,000 per cm, and no gap is given where it ends well below the cells' lowest transitions. The index is at 633 nm, from ε∞ in a finite field, with that spectrum's dispersion.", "check_against_measurements": {"summary": "Against measurements on dense films and bulk glasses of oxides and oxynitrides, this method's mean error, and its root-mean-square error in a change, were: density 1% low and 5% (45 cases); Young's modulus 18% low and 21% (29 cases); index 1% high and 3% (34 cases); dielectric constant κ 3% low and 37% (76 cases); Tauc gap 13% low and 23% (31 cases, and 1 with no value). Over amorphous materials of all sorts, they were 1% high and 2% for 50 bond lengths, and 1% high and 13% for 53 coordination numbers. No formation energy or thermal conductivity was compared.", "properties": {"density": {"bar": "met", "least_change_taken_as_resolved": "12%"}, "Young's modulus": {"bar": "missed, with an error in a change of 21% (23% among films), against a bar of 11% and 64% for predicting no change", "least_change_taken_as_resolved": "26%"}, "refractive index": {"bar": "missed, with an error in a change of 4.1% among films, against a bar of 3.5% and 19% for predicting no change", "least_change_taken_as_resolved": "7%"}, "dielectric constant κ": {"bar": "missed, with an error in a change of 37% (45% among films), against a bar of 15% and 90% for predicting no change", "least_change_taken_as_resolved": "57%"}, "Tauc gap": {"bar": "missed, with an error in a change of 23%, against a bar of 9% and 39% for predicting no change", "least_change_taken_as_resolved": "26%"}, "mean bond length": {"bar": "missed, with an error in a change of 2.7% among films, against a bar of 2% and 22% for predicting no change", "least_change_taken_as_resolved": "4%"}, "mean coordination number": {"bar": "missed, with an error in a change of 13% (15% among films), against a bar of 10% and 69% for predicting no change", "least_change_taken_as_resolved": "17%"}}}, "atoms_in_the_cell": {"Hf": 2, "O": 69, "Sc": 5, "Ta": 23}, "density_g_per_cm3": 7.361, "youngs_modulus_gpa": 107.32, "mean_coordination": 5.7, "mean_bond_length_angstrom": 1.996, "formation_energy_ev_per_atom": -3.182, "static_dielectric_constant": 20.384, "refractive_index": 2.1, "tauc_gap_ev": 4.814, "bulk_modulus_gpa": 89.878, "shear_modulus_gpa": 41.245, "electronic_dielectric_constant": 4.237, "hse06_gap_between_levels_at_gamma_ev": 4.797, "failures": [], "structure_from_the_learned_potential": {"cubic_cell_side_angstrom": 11.006, "positions_angstrom": {"Hf": [[1.852, 1.989, 6.881], [6.178, 3.876, 0.049]], "O": [[10.217, 2.439, 1.102], [4.145, 5.332, 9.082], [5.783, 0.278, 6.267], [8.795, 7.81, 9.296], [0.801, 0.414, 7.783], [1.83, 5.569, 2.653], [8.2, 10.684, 4.746], [2.87, 6.722, 7.182], [0.559, 0.393, 2.6], [3.361, 9.437, 10.298], [9.188, 10.916, 1.383], [7.092, 6.94, 1.566], [6.935, 6.166, 5.32], [8.769, 4.342, 5.607], [8.643, 2.265, 3.731], [6.351, 3.161, 5.205], [1.027, 4.185, 9.597], [3.305, 9.732, 7.477], [9.361, 7.427, 6.554], [1.984, 6.588, 10.645], [10.864, 2.746, 7.32], [1.462, 0.812, 10.871], [4.548, 8.357, 5.878], [4.799, 3.199, 7.58], [6.042, 1.096, 3.155], [0.541, 1.346, 5.241], [9.343, 1.114, 9.365], [6.843, 6.191, 7.779], [6.629, 2.365, 9.738], [7.61, 4.812, 3.12], [0.195, 5.218, 6.139], [9.534, 9.95, 7.243], [0.892, 9.101, 1.354], [2.172, 3.976, 7.319], [6.963, 8.864, 6.195], [5.631, 9.469, 3.713], [4.308, 3.105, 10.451], [5.604, 7.65, 10.544], [4.636, 5.205, 5.654], [9.515, 8.149, 1.636], [3.301, 10.878, 2.817], [2.97, 1.482, 8.531], [10.32, 9.355, 4.09], [2.048, 3.502, 1.039], [4.752, 5.352, 0.813], [5.022, 0.396, 0.489], [9.463, 5.247, 1.454], [6.139, 8.829, 8.627], [7.588, 2.891, 1.105], [8.723, 1.574, 6.423], [0.207, 6.561, 8.539], [0.789, 8.625, 6.964], [9.262, 4.897, 8.169], [2.057, 4.068, 4.647], [1.8, 7.13, 4.8], [10.14, 6.49, 3.828], [5.591, 9.17, 1.308], [2.196, 2.103, 2.918], [0.693, 9.078, 9.619], [3.079, 1.331, 5.449], [10.616, 3.896, 3.523], [7.148, 5.399, 10.293], [5.266, 6.692, 3.399], [2.115, 9.769, 4.886], [4.625, 4.0, 3.099], [3.409, 7.833, 1.556], [5.138, 0.058, 8.836], [7.304, 10.438, 10.499], [7.98, 8.016, 3.996]], "Sc": [[7.041, 1.301, 4.927], [2.769, 4.745, 10.498], [2.162, 10.705, 9.139], [9.979, 2.802, 5.2], [8.245, 1.126, 0.021]], "Ta": [[1.003, 1.846, 1.266], [9.902, 0.851, 7.669], [8.412, 5.772, 6.646], [1.976, 0.473, 4.192], [2.16, 8.286, 0.239], [7.078, 7.046, 9.389], [4.849, 2.032, 8.974], [5.19, 7.067, 1.461], [10.542, 8.251, 8.372], [5.983, 4.673, 4.353], [6.07, 7.973, 4.673], [3.749, 5.037, 7.311], [2.758, 3.962, 2.928], [8.885, 9.169, 5.375], [5.065, 10.801, 2.34], [2.444, 8.318, 6.173], [10.354, 9.784, 2.224], [5.605, 9.801, 10.431], [0.151, 4.652, 8.046], [5.277, 9.795, 7.163], [0.739, 5.646, 4.34], [8.757, 6.654, 2.45], [9.054, 3.521, 2.378]]}}, "structure_relaxed_by_dft": {"cubic_cell_side_angstrom": 10.967, "positions_angstrom": {"Hf": [[1.856, 2.0, 6.856], [6.13, 3.845, 0.074]], "O": [[10.194, 2.444, 1.073], [4.162, 5.353, 9.052], [5.772, 0.292, 6.221], [8.77, 7.747, 9.264], [0.81, 0.417, 7.749], [1.784, 5.563, 2.652], [8.202, 10.657, 4.74], [2.853, 6.709, 7.163], [0.546, 0.416, 2.584], [3.365, 9.39, 10.255], [9.103, 10.904, 1.42], [7.052, 6.89, 1.541], [6.986, 6.182, 5.265], [8.596, 4.228, 5.613], [8.64, 2.256, 3.718], [6.261, 3.114, 5.199], [0.999, 4.13, 9.615], [3.298, 9.711, 7.442], [9.356, 7.417, 6.532], [1.956, 6.559, 10.604], [10.82, 2.724, 7.323], [1.496, 0.806, 10.82], [4.535, 8.319, 5.858], [4.792, 3.213, 7.55], [6.06, 1.111, 3.106], [0.539, 1.348, 5.237], [9.314, 1.09, 9.36], [6.841, 6.116, 7.72], [6.615, 2.341, 9.714], [7.603, 4.775, 3.111], [0.044, 5.107, 6.095], [9.498, 9.909, 7.23], [0.886, 9.101, 1.366], [2.144, 3.995, 7.327], [6.95, 8.836, 6.174], [5.585, 9.458, 3.7], [4.283, 3.085, 10.388], [5.574, 7.594, 10.497], [4.683, 5.251, 5.661], [9.487, 8.134, 1.613], [3.284, 10.911, 2.764], [2.983, 1.469, 8.488], [10.326, 9.318, 4.091], [2.094, 3.5, 1.052], [4.681, 5.317, 0.816], [5.048, 0.403, 0.448], [9.443, 5.231, 1.432], [6.103, 8.741, 8.579], [7.551, 2.866, 1.111], [8.693, 1.563, 6.404], [0.229, 6.537, 8.465], [0.802, 8.649, 6.961], [9.215, 4.854, 8.186], [2.066, 4.094, 4.675], [1.714, 7.108, 4.826], [10.017, 6.447, 3.866], [5.565, 9.124, 1.299], [2.137, 2.144, 2.948], [0.692, 9.037, 9.61], [3.079, 1.334, 5.432], [10.585, 3.891, 3.513], [7.102, 5.34, 10.257], [5.247, 6.664, 3.379], [2.156, 9.725, 4.833], [4.64, 3.997, 3.108], [3.369, 7.82, 1.566], [5.16, 0.034, 8.788], [7.317, 10.317, 10.435], [7.936, 8.048, 3.938]], "Sc": [[7.042, 1.306, 4.888], [2.763, 4.734, 10.465], [2.163, 10.662, 9.095], [9.96, 2.831, 5.204], [8.169, 1.092, 0.017]], "Ta": [[1.016, 1.852, 1.25], [9.872, 0.857, 7.654], [8.434, 5.718, 6.617], [1.966, 0.484, 4.169], [2.122, 8.27, 0.22], [7.048, 6.985, 9.335], [4.85, 2.013, 8.924], [5.136, 7.052, 1.448], [10.494, 8.234, 8.334], [6.008, 4.658, 4.354], [6.057, 7.948, 4.644], [3.753, 5.032, 7.288], [2.764, 3.975, 2.936], [8.877, 9.128, 5.361], [5.057, 10.78, 2.312], [2.448, 8.31, 6.154], [10.302, 9.776, 2.232], [5.596, 9.726, 10.371], [0.147, 4.626, 8.06], [5.279, 9.764, 7.119], [0.691, 5.62, 4.32], [8.716, 6.644, 2.418], [9.027, 3.502, 2.345]]}}, "run_times": ["melt and quench on the learned potential PET-MAD-S 1.6 (with VASP's single points, to correct its pressure), 6 runs (99 to 100 atoms): 3,561 to 4,285 s each on 4 vCPUs (Intel Xeon).", "r²SCAN+rVV10 relaxation in VASP, 6 runs (99 to 100 atoms): 727 to 2,853 s each on 16 vCPUs (AMD EPYC, Intel Xeon).", "r²SCAN response to a field in VASP, 4 runs (99 atoms): 1,836 to 2,640 s each on 16 vCPUs (AMD EPYC, Intel Xeon).", "r²SCAN+rVV10 force constants in VASP, 4 runs (99 atoms): 722 to 962 s each on 16 vCPUs (AMD EPYC).", "r²SCAN+rVV10 elastic constants in VASP, 6 runs (99 to 100 atoms): 1,119 to 1,701 s each on 16 vCPUs (AMD EPYC, Intel Xeon).", "HSE06 levels in VASP, 4 runs (99 atoms): 286 to 364 s each on 16 vCPUs (AMD EPYC, Intel Xeon).", "r²SCAN optical spectrum in VASP, 4 runs (99 atoms): 674 to 930 s each on 16 vCPUs (Intel Xeon).", "r²SCAN response to a field in VASP (again, by damped steps, as the Born charges had missed their sum rule) (99 atoms): 2,660 s on 16 vCPUs (Intel Xeon)."]}